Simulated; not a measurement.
{"formula": "CsCuZn2Cl6", "space_group": "C2/c", "property": "refractive index and optical absorption", "method": {"name": "r²SCAN+rVV10 by independent particles, moved to HSE06's gap, without excitons, local fields, phonons or spin–orbit coupling", "program": "dft", "known_error": "In our tests on 54 crystals with direct gaps over 1.2 eV, it missed the refractive index measured below the gap by 3% on average, while Abbe numbers were about a quarter too high, and absorption near the edge was often only half the measured."}, "notes": ["The onsets rest on HSE06's gap, which is too narrow in such halides, and leave out excitons, which lower a real edge and so take back part of that error. In our tests on five, that gap lay from 1.5 eV under the measured edge of absorption to 0.3 above it.", "The remaining notes are on the crystal's structure and ground state.", "r²SCAN binds monovalent Cu in halides too weakly against divalent Cu and the metal, by 0.3 to 0.5 eV for each Cu atom in our tests against measurement. So it makes the real CuCl, CuBr and CuI unstable, and halides with less Cu too stable.", "r²SCAN+rVV10 puts Cu's and Ag's filled d levels too high, so such a compound's gap is typically 1 to 2 eV too narrow, and can close."], "values": {"refractive_index_at_long_wavelengths": 1.67, "electronic_permittivity": 2.79, "refractive_index_at_589_nm": 1.69, "refractive_index_at_589_nm_by_polarisation": {"along b": 1.68, "at 22° from c": 1.69, "at 28° from a": 1.71}, "birefringence_at_long_wavelengths": 0.022, "birefringence_at_589_nm": 0.023, "abbe_number": 39, "onset_of_direct_absorption_at_1_per_μm_eV": 4.47, "onset_above_band_gap_eV": 0.37, "onset_of_direct_absorption_at_10_per_μm_eV": 5.97, "direct_absorption_at_589_nm_per_μm": 0, "efficiency_of_an_ideal_solar_cell_0.5_μm_thick_by_direct_absorption_percent": 0.0}, "structure": {"cell": {"a": 12.716, "b": 15.262, "c": 6.036, "beta": 96.26}, "sites": [["Cs", "4e", 0, 0.1189, 0.25], ["Cu", "4e", 0, 0.6577, 0.25], ["Zn", "8f", 0.1896, 0.4269, 0.1969], ["Cl", "8f", 0.1109, 0.3068, 0.036], ["Cl", "8f", 0.1371, 0.0831, 0.7769], ["Cl", "8f", 0.1287, 0.4408, 0.5459]], "relaxed_in": "r²SCAN+rVV10", "starting_structure": "a calculated one from the Alexandria database"}, "ground_state": {"method": "r²SCAN+rVV10", "program": "dft", "energy_above_hull_meV_per_atom": 57, "magnetic_order": "none"}, "notes_on_the_results": {"notes": ["Every transition is moved up by 1.37 eV, which makes the least direct gap 4.11 eV, as in HSE06. That is also its band gap, to within 0.02 eV.", "The transition across r²SCAN+rVV10's least direct gap, at Γ, is weak: its Kane energy 2|p|²/m is 0.14 eV, as a mean over polarisations. The first transition at that point whose mean Kane energy is 1 eV or more lies 2.18 eV higher.", "Direct absorption that is under 1 per μm, but can still matter in a thick piece, begins at the least direct gap of 4.11 eV.", "Some polarisation reaches 1 per μm at 4.21 eV, and at 4.63 eV all of them do, a spread of 0.42 eV. The first polarisation lies along b and the last at 28° from a, 90° apart."]}, "run_times": {"this_property": ["HSE06 single point (20 atoms, 16 k-points): 26 s on 32 vCPUs (Intel Xeon).", "r²SCAN+rVV10 single point with independent-particle optics (20 atoms, 36 k-points, 197 bands, k·p interpolation between the k-points): 61 s on 16 vCPUs (Intel Xeon).", "r²SCAN+rVV10 single point with independent-particle optics (20 atoms, 36 k-points, 1 k-point for the optics, 44 empty bands): 15 s on 16 vCPUs (AMD EPYC).", "Together these used 34 vCPU-minutes."]}}